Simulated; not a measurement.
{"formula": "Na2PaSnSe4", "space_group": "P2/m", "property": "a calculation that gave no result", "of": {"calculation": "an absorption spectrum", "settings": {"gap": "HSE06", "wavelength": 589, "thickness": 500}}, "method": {"name": "an absorption spectrum, for the crystal as relaxed in r²SCAN+rVV10", "program": "dft"}, "notes": ["The remaining notes are on the crystal's structure and ground state.", "Few compounds of Pa have been made, so a missing competing phase is likelier than usual.", "A partly filled 5f shell has several states in r²SCAN, and a calculation can end in one that is up to 0.1 eV per atom above the lowest, with another gap and another ranking of the magnetic orders.", "r²SCAN+rVV10 can choose the wrong magnetic order, or give one to a crystal that really has none."], "caution": "The crystal's structure or ground state is in some doubt; see the notes after the results.", "structure": {"cell": {"a": 7.175, "b": 4.168, "c": 7.461, "beta": 108.97}, "sites": [["Na", "1a", 0, 0, 0], ["Na", "1f", 0, 0.5, 0.5], ["Pa", "1e", 0.5, 0.5, 0], ["Sn", "1g", 0.5, 0, 0.5], ["Se", "2m", 0.2635, 0, 0.7607], ["Se", "2n", 0.2647, 0.5, 0.2382]], "relaxed_in": "r²SCAN+rVV10", "starting_structure": "a calculated one from the Alexandria database"}, "ground_state": {"method": "r²SCAN+rVV10", "program": "dft", "energy_above_hull_meV_per_atom": 43, "magnetic_order": "ferromagnetic"}, "notes_on_the_results": {"notes": ["It stopped with an error.", "The remaining notes are on the crystal's structure and ground state.", "The ground state's moments on protactinium are the spins alone, without the orbital moments that spin–orbit coupling brings. The real moments on protactinium, and their order, may be quite different, or they may vanish.", "In r²SCAN+rVV10, a gap as narrow as this crystal's is often half the real one, or less."]}, "run_times": {"this_calculation": ["r²SCAN+rVV10 single point with independent-particle optics, stopped by an error, 3 runs (8 atoms, 480 k-points, 51 empty bands, spin-polarised): 2.7 to 9.8 min each on 16 vCPUs (Intel Xeon), summing to 16 min.", "r²SCAN+rVV10 single point with independent-particle optics (8 atoms, 480 k-points, 1 k-point for the optics, 23 empty bands, spin-polarised): 44 s on 16 vCPUs (AMD EPYC).", "Together these used 4.4 vCPU-hours."]}}